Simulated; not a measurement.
{"formula": "Ba2HfIrO6", "space_group": "R-3m", "property": "magnetic ground state among collinear orders", "method": {"name": "r²SCAN", "program": "dft", "known_error": "On oxides and halides that come out as metals without a U in our tests, it told rightly whether a magnet has a net moment or is an antiferromagnet in 25 of 44, and gave moments to 32 of 38 that have no magnetic order. Its competing phases and elements may have used any of our builds. Put on one zero, their energies agreed within 0.13 meV per atom in nine of ten, but about one magnetic run in fifty ended in another state."}, "notes": ["The moments are spins alone, and a site's is that within a sphere whose radius is about 0.4 of its atom's shortest bond. That holds only a third to three quarters of a 4d or 5d ion's spin.", "A label such as Ir1 counts that element's sites, in the structure's order.", "The values with spin–orbit coupling rest on a further run, with no atom moved and the spins started along c. All the others leave it out.", "Without a U, r²SCAN can turn an insulating oxide or halide with moments into a metal.", "The magnetic orders were compared without spin–orbit coupling, which is strong on Ir, and can change which is lowest.", "r²SCAN can give a metal moments that are too large, or that the real one lacks, and can choose the wrong order."], "caution": "Some of these results are doubtful; see the notes after them.", "values": {"magnetic_order": "ferromagnetic", "kind_of_order_is_decided_in_this_method": true, "net_moment_μB_per_formula_unit": 1.0, "magnetisation_T": 0.081, "site_moments_μB": {"Ir1": 0.47, "Ir2": 0.44, "O1": 0.06, "O2": 0.06}, "spin_polarisation_at_fermi_level_percent": -100, "whole_band_gap_of_the_insulating_spin_eV": 3.45, "with_spin_orbit": {"sizes_of_spin_moments_μB": {"Ir": {"from": 0.28, "to": 0.4}}, "net_spin_moment_μB_per_formula_unit": 0.73}, "without_it_on_the_same_k_points": {"sizes_of_spin_moments_μB": {"Ir": 0.46}, "net_spin_moment_μB_per_formula_unit": 1.0}, "list_of_orders": [{"order": "parallel spins", "energy_meV_per_magnetic_atom": 0}, {"order": "spins opposed in none of the Ir1–Ir1 pairs at 5.87 Å and half of the Ir1–Ir2 pairs at 5.91 Å", "energy_meV_per_magnetic_atom": 13.2}, {"order": "spins opposed in 1/3 of the Ir1–Ir1 pairs at 5.87 Å and 1/6 of the Ir1–Ir2 pairs at 5.91 Å", "energy_meV_per_magnetic_atom": 15.9}]}, "structure": {"cell": {"a": 5.873, "c": 29.062}, "sites": [["Ba", "6c", 0, 0, 0.1329], ["Ba", "6c", 0, 0, 0.2838], ["Hf", "6c", 0, 0, 0.407], ["Ir", "3a", 0, 0, 0], ["Ir", "3b", 0, 0, 0.5], ["O", "18h", 0.1564, 0.8436, 0.4569], ["O", "18h", 0.1625, 0.8375, 0.0388]], "relaxed_in": "r²SCAN", "starting_structure": "a calculated one from the Alexandria database"}, "ground_state": {"method": "r²SCAN", "program": "dft", "energy_above_hull_meV_per_atom": 69}, "notes_on_the_results": {"notes": ["By their coarse meshes of k-points, the list's energies can be several meV off.", "The polarisation is averaged over about 0.1 eV, and is negative since it favours the minority spin.", "This is the lowest state found from 17 collinear starts. The list's distances and energies, per Ir, are from rougher runs with fewer k-points, on the structure relaxed from parallel spins. With the two compared states relaxed and with the full k-points, the best other state of short period (spins opposed in 2/3 of the Ir1–Ir1 pairs at 5.87 Å and 2/3 of Ir1–Ir2 at 5.91 Å) lies 22 meV per Ir higher. An order that turns over less often, as with two layers up and two down, or unevenly, as with one spin in four, lies closer to parallel spins, at +13.2 meV per Ir in the rougher runs, but isn't counted as the best other state. At least one more order whose period is longer than the shortest in its direction lies closer too, and isn't counted either. The list leaves out further states, from +26 up.", "The Ir ions lie on a symmetry axis and, by a rough count from the net moment, may have their d level partly filled. Uniform strains that split it led to no clearly lower state, but no run started from a Jahn–Teller distortion that alternates from ion to ion. So r²SCAN could have missed a gap that needs such a distortion, or an order of the orbitals or charges.", "It is a half-metal, with its gap in the majority spin.", "Spin–orbit coupling takes the ground state's density of states at the Fermi level from 0.34 to 0.26 per eV per atom."]}}